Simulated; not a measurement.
{"formula": "CsTl2Bi2Cl9", "space_group": "P-3m1", "property": "relaxed structure and formation energy", "method": {"name": "r²SCAN+rVV10", "program": "dft"}, "notes": ["The values with spin–orbit coupling rest on a further run, with no atom moved. All the others leave it out. In our tests on four compounds of Pb, formation energies lay 0.12 eV per atom below measured enthalpies on average without the coupling, and 0.03 below with it.", "The hull is built from a list of measured and predicted phases of these elements, in the same method. Most of those were relaxed by a learned potential and then loosely by DFT, which in a few left the potential's cell as it was.", "Without spin–orbit coupling, which lowers free atoms of Tl, Pb, Bi and Po, the cohesive energy is too high.", "A label such as Cl1 counts that element's sites, in the structure's order.", "The formation energy is relative to bcc Cs, hcp Tl, rhombohedral Bi and Cl₂ molecules.", "Our list of phases has no other structure of this formula, so none was compared.", "Without spin–orbit coupling, the gap in r²SCAN+rVV10 of a compound of Pb, Bi or Po can be far wider than the real one, as it is in PbTe and Bi₂Te₃.", "With spin–orbit coupling a gap in r²SCAN+rVV10 is usually too narrow, so it needn't be nearer the real one than the gap without."], "structure": {"cell": {"a": 7.408, "c": 9.318}, "sites": [["Cs", "1a", 0, 0, 0], ["Tl", "2d", "1/3", "2/3", 0.3797], ["Bi", "2d", "1/3", "2/3", 0.8083], ["Cl", "3e", 0.5, 0, 0], ["Cl", "6i", 0.1664, 0.8336, 0.6514]], "relaxed_in": "r²SCAN+rVV10", "before_relaxation": {"source": "a calculated one, made by putting other elements into a structure from the Materials Project or the Crystallography Open Database and relaxing it with the learned potential PET-OMat", "space_group": "P321", "cell": {"a": 7.875, "c": 9.673}, "sites": [["Cs", "1a", 0, 0, 0], ["Tl", "2d", "1/3", "2/3", 0.4087], ["Bi", "2d", "1/3", "2/3", 0.8309], ["Cl", "3e", 0.4373, 0, 0], ["Cl", "6g", 0.1106, 0.7461, 0.6722]]}}, "values": {"formation_energy_eV_per_atom": -1.404, "energy_above_hull_meV_per_atom": 44, "cohesive_energy_eV_per_atom": 3.0, "band_gap_eV": 3.25, "gap_is_direct": false, "least_direct_gap_eV": 3.34, "density_g_per_cm3": 4.8, "volume_Å3_per_atom": 31.63, "magnetic_order": "none", "formation_energy_with_spin_orbit_eV_per_atom": -1.316, "band_gap_with_spin_orbit_eV": 2.12, "least_direct_gap_with_spin_orbit_eV": 2.3, "dimensions_of_bonding": 3, "is_polar": false, "nearest_neighbours_Å": {"Bi–Cl": 2.59, "Tl–Cl": 3.32, "Cs–Cl": 3.7}, "neighbours": {"Cs": "12 Cl (6 at 3.70 and 6 at 3.89 Å) [CsCl₁₂ cuboctahedron]", "Tl": "9 Cl (3 at 3.32 and 6 at 3.72 Å) [3 more Cl at 4.13 Å]", "Bi": "6 Cl (3 at 2.59 and 3 at 2.79 Å) [BiCl₆ octahedron, angles 83 to 93°]", "Cl1": "2 Bi at 2.79 Å (180° apart) and 2 Cs at 3.70 Å", "Cl2": "1 Bi at 2.59 Å, 3 Tl (1 at 3.32 and 2 at 3.72 Å) and 1 Cs at 3.89 Å"}, "shortest_distances_of_other_pairs_Å": {"Tl–Bi": 3.99}, "lowest_mixture_of_other_formulas": [{"formula": "Tl2BiCl5", "space_group": "Pnma", "share_of_atoms": 0.571, "formation_energy_eV_per_atom": -1.276, "structure_is_from": "Alexandria"}, {"formula": "Cs3Bi2Cl9", "space_group": "Pnma", "share_of_atoms": 0.25, "formation_energy_eV_per_atom": -1.798, "structure_is_from": "the Materials Project"}, {"formula": "CsBi2Cl7", "space_group": "Pnma", "share_of_atoms": 0.179, "formation_energy_eV_per_atom": -1.507, "structure_is_by_analogy": true}], "energy_above_that_mixture_meV_per_atom": 44}, "notes_on_the_results": {"notes": ["DFT reaches this structure both by itself and after a learned potential has taken the relaxation's first steps. No distortion of lower symmetry was looked for, except any that an order of spins or orbitals brings, so the crystal may be unstable against one.", "The crystal's relaxation began in space group P321 with 14 atoms in the primitive cell, and ended within 0.03 Å of the higher symmetry of space group P-3m1.", "Through its 9 Cl, Tl shares faces with 3 Tl and 1 Bi, edges with 3 Bi, and corners with 6 Tl. Through its 6 Cl, Bi shares a face with 1 Tl, edges with 3 Tl, and corners with 3 Bi (Bi–Cl–Bi 180°). That count leaves out Cs.", "The strongest bonds, judged by their lengths, form a three-dimensional network, which would be layers without the Tl–Cl bonds of 3.72 Å or more.", "No moments survive from a start with parallel spins.", "The band gap is indirect, from Γ to a point near k = (0, 0.17, 0.42). The least direct gap lies at Γ. Here k is in the reciprocal axes of the conventional cell."], "on_the_method": {"known_error": "On compounds with a large volume per atom in our tests, it missed measured formation enthalpies by 0.06 eV per atom and volumes by 1.7% on average. Its competing phases and elements may have used any of our builds. Put on one zero, their energies agreed within 0.13 meV per atom in nine of ten, but about one magnetic run in fifty ended in another state."}}, "run_times": {"relaxation_and_ground_state": ["The learned potential PET-MAD, first guess at the structure, which DFT may not use (14 atoms): 15 s on 4 vCPUs (AMD EPYC).", "r²SCAN+rVV10 single point, 3 runs (14 atoms, 18 k-points): from 12 s to 33 s (spin-polarised) on 4 vCPUs (Intel Xeon), summing to 72 s.", "r²SCAN+rVV10 relaxation, 3 runs (14 atoms, 18 k-points): from 15 s (2 steps) to 48 s (10 steps) on 4 vCPUs (Intel Xeon), summing to 98 s.", "r²SCAN+rVV10 relaxation (14 atoms, 100 k-points, 2 steps): 11 s on 16 vCPUs (Intel Xeon).", "r²SCAN+rVV10 single point with band energies (14 atoms, 18 k-points, bands at 24 k-points): 9 s on 16 vCPUs (Intel Xeon).", "r²SCAN+rVV10 single point with band energies (14 atoms, 18 k-points, bands at 14 k-points): 22 s on 4 vCPUs (Intel Xeon).", "r²SCAN+rVV10+SOC single point with band energies, 2 runs (14 atoms, 18 k-points): 9 s (with a search for the band edges over many further k-points) and 13 s (bands at 10 k-points) on 16 vCPUs (Intel Xeon).", "Together these used 25 vCPU-minutes."]}}